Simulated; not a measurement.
{"formula": "KScGeSe3", "space_group": "P2_1/m", "property": "electric field gradients and quadrupole couplings", "method": {"name": "r²SCAN+rVV10", "program": "dft", "known_error": "In our tests on 74 crystals, 83 quadrupole couplings of various elements lay typically 10% from the measured ones, and within 25% four times in five, though small ones can be far off."}, "notes": ["The gradients are for atoms at rest. Vzz is the tensor's principal value of largest size. A coupling is the size of eQVzz/h, for the isotope's tabulated quadrupole moment Q (Stone, IAEA, INDC(NDS)-0833, 2021). A site's number counts its element's sites in the structure's order.", "The remaining notes are on the crystal's structure and ground state.", "The gap in r²SCAN+rVV10 is typically 20 to 30% too narrow, by our tests."], "caution": "Some of these results are doubtful; see the notes after them.", "values": {"sites": {"K": {"Vzz_1e21_V_per_m2": -1.43, "asymmetry": 0.05, "isotope": "39K", "quadrupole_coupling_size_MHz": 2.09, "highest_NQR_line_MHz": 1.04}, "Sc": {"Vzz_1e21_V_per_m2": -0.34, "asymmetry": 0.34, "Vzz_axis": "at 46° to its shortest bond (to Se)", "isotope": "45Sc", "quadrupole_coupling_size_MHz": 1.83, "highest_NQR_line_MHz": 0.388}, "Ge": {"Vzz_1e21_V_per_m2": -7.48, "asymmetry": 0.37, "isotope": "73Ge", "quadrupole_coupling_size_MHz": 35.4, "highest_NQR_line_MHz": 5.84}, "Se1": {"Vzz_1e21_V_per_m2": 24.2, "asymmetry": 0.04}, "Se2": {"Vzz_1e21_V_per_m2": 0.82, "asymmetry": 0.83}, "Se3": {"Vzz_1e21_V_per_m2": -17.7, "asymmetry": 0.75}}}, "structure": {"cell": {"a": 8.377, "b": 3.883, "c": 10.527, "beta": 109.78}, "sites": [["K", "2e", 0.2244, 0.25, 0.2716], ["Sc", "2e", 0.6302, 0.25, 0.1545], ["Ge", "2e", 0.1294, 0.25, 0.5571], ["Se", "2e", 0.123, 0.25, 0.7868], ["Se", "2e", 0.6047, 0.25, 0.8955], ["Se", "2e", 0.6579, 0.25, 0.4228]], "relaxed_in": "r²SCAN+rVV10", "starting_structure": "a calculated one from the Open Quantum Materials Database"}, "ground_state": {"method": "r²SCAN+rVV10", "program": "dft", "energy_above_hull_meV_per_atom": 3, "magnetic_order": "none"}, "notes_on_the_results": {"notes": ["Where the asymmetry is near 1, Vzz's sign and axis say little."]}, "run_times": {"this_property": ["r²SCAN+rVV10 single point with electric field gradients (12 atoms, 120 k-points): 6 s on 16 vCPUs (AMD EPYC)."]}}